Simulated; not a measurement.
{"reaction": "HfMe4 + NH3 → HfMe3(NH2) + CH4", "what": "Exchange of Me in tetramethylhafnium with NH3, in the gas", "ligands": {"Me": "methyl", "NH2": "amido"}, "about": "Each species is calculated as one uncharged molecule in vacuum, in its lowest form found, whatever its form in a real solid, liquid or vapour. Molecules are chosen to fill series, and some have never been made.", "series": ["Exchange of Me in MMe4 with NH3, in the gas", "Exchange of X in HfX4 with NH3, in the gas", "Exchange of Me in HfMe4 with a co-reactant, in the gas"], "method": {"program": "The DFT code, in Gaussian basis sets, with all electrons and scalar relativity (X2C).", "structures": "Shapes, conformers and spins were searched with the learned potential OrbMol-v2. The lowest few of each spin were then relaxed in PBE0-D3(BJ), which also gave the harmonic vibrations. That used x2c-TZVPPall on C and H, and the energies' basis on other atoms.", "energies": "Single points on those structures, each with a search for lower electronic states, in x2c-TZVPPall (quadruple zeta from K on) with added diffuse functions, and with no counterpoise correction. Open shells are unrestricted, and so is a singlet where that lowers it. Each species has the spin that is lowest in ωB97M-V, which is the main method. ωB97M(2) is a double hybrid.", "CCSD(T)": "On restricted Hartree–Fock orbitals, in x2c-TZVPPall, plus MP2's change on going to x2c-QZVPPall with added diffuse functions. Hf to Hg instead have cc-pwCVTZ-PP and cc-pwCVQZ-PP, with core potentials. The valence is correlated, with any shells just under it, and the rest is frozen. It isn't extrapolated to a complete basis.", "thermal_terms": "An ideal gas at 1 bar, of rigid rotors with PBE0-D3(BJ)'s unscaled harmonic vibrations. The entropy of modes under about 100 cm⁻¹ is damped by Grimme's formula. Only one conformer counts, so entropies and free energies of floppy molecules are rough. All the methods share these terms, and the spin–orbit shift.", "charges_and_bond_orders": "Intrinsic charges and spin populations come from the DFT code's own form of intrinsic atomic orbitals, and bond orders are Wiberg–Mayer indices in similar orbitals.", "spin_orbit_coupling": "Its shift is that of self-consistent two-component PBE0, in a triple-zeta basis with spin–orbit core potentials on heavy atoms. A light degenerate radical has its first-order lowering instead, and a free F, Cl or Br atom has its hydride's shift plus that lowering (an atom's from the DFT code's built-in PBE atom)."}, "check_against_measurements": "This reaction counts as unchecked, as the check had too few cases like it. On 30 measured exchange enthalpies (nearly all the mean, per ligand, of replacing all of a centre's halides, methyls or hydrides with HF or water), ωB97M-V is off by a mean of 5 kJ/mol (11%), and passes the marks that were set beforehand.", "check_of_the_search": "Of 139 random reactions that were searched again, with 2.5 times the effort and other random starts, 0 of 263 species and 2 of 32 saddles came out over 4 kJ/mol lower. The largest fall in a barrier was 41 kJ/mol (13%). The reaction enthalpies moved by a mean of 0.1 kJ/mol (0.04%). That leaves out 1 whose repeat hadn't ended.", "products_less_reactants": {"enthalpy_at_298_K_kJ_per_mol": {"ωB97M-V": -116.9, "PBE0-D3(BJ)": -113.0, "r²SCAN-D4": -117.4, "ωB97M(2)": -119.5, "CCSD(T)": -122.4}, "agreement": "The 5 values agree on its sign. They span 9 kJ/mol, or 8% of ωB97M-V's.", "its_parts_kJ_per_mol": {"ωB97M-V electronic energy": -118.3, "spin–orbit shift": 0.3, "PBE0-D3(BJ) zero-point energy": 2.1, "heating to 298 K": -0.9}, "PBE0-D3(BJ)_entropy_at_298_K_J_per_mol_K": 7, "ωB97M-V_Gibbs_energy_at_1_bar_kJ_per_mol": {"298 K": -119, "500 K": -121, "700 K": -122}, "D3(BJ)_dispersion's_part_of_PBE0's_value_kJ_per_mol": 1.1}, "barrier": {"path": "One step, in the reactant's spin, in which one molecule of the co-reactant binds to the centre, and passes a hydrogen to the leaving ligand's donor atom. No other mechanism was searched, and one may be faster. Any complex of the two reactants isn't calculated here. Where a Lewis acid meets a base such as NH3 or H2O, the barrier from their complex can be higher by 100 kJ/mol or more.", "search": "It's the lowest found in 16 tries with the learned potential OrbMol-v2, refined in PBE0-D3(BJ). Only the potential's own saddle, which lies close by, was followed downhill to both sides.", "check_against_measurements": "This kind of step is unchecked, as the check had no such case. A check on 9 measured activation energies (of β-hydride elimination from alkyls of B, Al and Ga, and of the decay of SiH4, Si2H6 and GeH4) missed its marks, as only 5 gave a saddle in PBE0. With ωB97M-V added for such saddles, 9 of the same cases give one, and ωB97M-V is off by a mean of 10 kJ/mol (6.3%), and most on Si2H6, whose saddle lies under its products. Its changes between like molecules are 83% off, and too few are clear for a verdict.", "from_the_separate_reactants_to_the_saddle_without_tunnelling": {"enthalpy_at_298_K_kJ_per_mol": {"ωB97M-V": 34.3, "PBE0-D3(BJ)": 26.7, "r²SCAN-D4": 23.8, "ωB97M(2)": 33.0, "CCSD(T)": 30.9}, "agreement": "The 5 values agree on its sign. They span 11 kJ/mol, or 31% of ωB97M-V's.", "its_parts_kJ_per_mol": {"ωB97M-V electronic energy": 40.3, "spin–orbit shift": 0.6, "PBE0-D3(BJ) zero-point energy": -0.7, "heating to 298 K": -5.9}, "PBE0-D3(BJ)_entropy_at_298_K_J_per_mol_K": -143, "ωB97M-V_Gibbs_energy_at_1_bar_kJ_per_mol": {"298 K": 77, "500 K": 105, "700 K": 131}, "D3(BJ)_dispersion's_part_of_PBE0's_value_kJ_per_mol": -11.1}, "saddle_in_PBE0-D3(BJ)": {"imaginary_wavenumber_cm⁻¹": 1333, "breaking": [{"bond": "N–H", "length_Å": 1.304, "order": 0.42}, {"bond": "Hf–C", "length_Å": 2.477, "order": 0.37}], "forming": [{"bond": "C–H", "length_Å": 1.424, "order": 0.4}, {"bond": "Hf–N", "length_Å": 2.21, "order": 0.55}], "moving_hydrogen's_intrinsic_charge_e": 0.26, "centre's_intrinsic_charge_e": 1.56, "atoms_Å": "Hf 0.000 0.000 0.000; C 0.632 -1.915 -0.906; H 1.675 -1.902 -1.246; H 0.011 -2.153 -1.779; H 0.541 -2.747 -0.198; C 1.219 -0.382 1.815; H 0.948 -1.365 2.221; H 2.298 -0.402 1.630; H 1.043 0.356 2.606; C -2.115 -0.151 0.579; H -2.546 -1.102 0.241; H -2.730 0.651 0.153; H -2.237 -0.109 1.668; C 0.851 2.302 0.338; H 0.070 2.410 1.104; H 0.896 3.272 -0.169; H 1.800 2.155 0.853; N 0.305 0.986 -1.954; H 0.701 1.726 -0.956; H 0.992 0.646 -2.612; H -0.418 1.481 -2.458"}}, "rates": {"method": "Transition-state theory for this one path, with no tunnelling or recrossing, for a free precursor molecule in 100 Pa of the co-reactant. It's capped where the step or its reverse would outrun the collisions of hard spheres 5 Å across. Where the two bind by over about 90 kJ/mol, most of the precursor can be held as their complex, and reacts more slowly than this. It's the forward rate alone, in the high-pressure limit, so a small molecule at a reactor's pressure can be far slower, and a surface far faster. The rates aren't checked against measurements, and an error of 10 kJ/mol changes one 8-fold at 300 °C. The methods share their entropies, whose error can be tenfold too, and isn't in the spread.", "200 °C": {"log10_of_the_rate_per_s": {"ωB97M-V": -1.1, "PBE0-D3(BJ)": -0.3, "r²SCAN-D4": 0.0, "ωB97M(2)": -1.0, "CCSD(T)": -0.8}, "spread_across_methods_in_powers_of_ten": 1.2, "in_ωB97M-V": {"set_by": "the saddle", "ΔH_kJ_per_mol": 35, "log10_of_the_prefactor_of_exp(−ΔH/RT)_per_s": 2.7}}, "300 °C": {"log10_of_the_rate_per_s": {"ωB97M-V": -0.3, "PBE0-D3(BJ)": 0.4, "r²SCAN-D4": 0.6, "ωB97M(2)": -0.2, "CCSD(T)": 0.0}, "spread_across_methods_in_powers_of_ten": 1.0, "in_ωB97M-V": {"set_by": "the saddle", "ΔH_kJ_per_mol": 36, "log10_of_the_prefactor_of_exp(−ΔH/RT)_per_s": 2.9}}, "400 °C": {"log10_of_the_rate_per_s": {"ωB97M-V": 0.3, "PBE0-D3(BJ)": 0.8, "r²SCAN-D4": 1.1, "ωB97M(2)": 0.3, "CCSD(T)": 0.5}, "spread_across_methods_in_powers_of_ten": 0.8, "in_ωB97M-V": {"set_by": "the saddle", "ΔH_kJ_per_mol": 36, "log10_of_the_prefactor_of_exp(−ΔH/RT)_per_s": 3.1}}}, "species": [{"species": "HfMe4", "name": "tetramethylhafnium", "formula": "C4H12Hf", "spin": "singlet", "starts_relaxed": {"by the learned potential": 16, "by DFT, until clearly higher": 1}, "in_PBE0-D3(BJ)": {"bonds_to_the_centre": [{"ligand": "Me", "count": 4, "distances_Å": {"Hf–C": 2.198}, "bond_order": 0.89, "relaxed_force_constant_N_per_m": 195, "ligand's_intrinsic_charge_e": -0.39}], "angles_degrees": {"C–Hf–C": [109, 110]}, "centre's_charge_e": {"intrinsic": 1.57, "Bader": 2.31}, "dipole_moment_D": 0.0, "highest_filled_level_eV": -7.42, "orbital_gap_eV": 7.04, "zero_point_energy_kJ_per_mol": 354.0, "entropy_at_298_K_J_per_mol_K": 434, "strongest_harmonic_infrared_bands_[cm⁻¹,km/mol]": [[447, 31], [539, 257], [1172, 133], [1415, 35], [3087, 83]], "atoms_Å": "Hf 0.000 0.000 0.000; C 0.680 -1.309 -1.630; H 1.168 -0.739 -2.430; H -0.154 -1.857 -2.086; H 1.402 -2.054 -1.276; C 0.588 -0.868 1.932; H 0.785 -1.944 1.854; H 1.500 -0.400 2.325; H -0.194 -0.736 2.690; C -2.189 0.193 -0.076; H -2.677 -0.462 0.656; H -2.586 -0.071 -1.063; H -2.514 1.218 0.141; C 0.917 1.986 -0.217; H 1.293 2.364 0.742; H 0.199 2.724 -0.596; H 1.764 1.971 -0.913"}}, {"species": "NH3", "name": "ammonia", "formula": "H3N", "smiles": "N", "spin": "singlet"}, {"species": "HfMe3(NH2)", "name": "amidotrimethylhafnium", "formula": "C3H11HfN", "spin": "singlet", "starts_relaxed": {"by the learned potential": 24, "by DFT, until clearly higher": 1}, "in_PBE0-D3(BJ)": {"bonds_to_the_centre": [{"ligand": "Me", "count": 3, "distances_Å": {"Hf–C": 2.204}, "bond_order": 0.87, "relaxed_force_constant_N_per_m": 193, "ligand's_intrinsic_charge_e": -0.41}, {"ligand": "NH2", "count": 1, "distances_Å": {"Hf–N": 2.013}, "bond_order": 1.1, "relaxed_force_constant_N_per_m": 326, "ligand's_intrinsic_charge_e": -0.32}], "angles_degrees": {"C–Hf–C": [106, 110], "C–Hf–N": [109, 110, 112]}, "centre's_charge_e": {"intrinsic": 1.55, "Bader": 2.36}, "dipole_moment_D": 1.28, "highest_filled_level_eV": -7.15, "orbital_gap_eV": 6.7, "zero_point_energy_kJ_per_mol": 329.3, "entropy_at_298_K_J_per_mol_K": 448, "strongest_harmonic_infrared_bands_[cm⁻¹,km/mol]": [[432, 69], [524, 122], [538, 91], [639, 120], [1175, 94]], "atoms_Å": "Hf 0.000 0.000 0.000; C -0.240 -1.615 -1.481; H 0.271 -1.405 -2.428; H 0.159 -2.565 -1.104; H -1.299 -1.780 -1.718; C -1.984 0.739 0.627; H -2.577 1.102 -0.220; H -1.922 1.561 1.349; H -2.558 -0.065 1.104; C 0.946 -0.793 1.830; H 1.218 -0.012 2.549; H 1.861 -1.354 1.606; H 0.263 -1.481 2.345; N 1.091 1.534 -0.713; H 1.485 1.614 -1.641; H 1.337 2.366 -0.194"}}, {"species": "CH4", "name": "methane", "formula": "CH4", "smiles": "C", "spin": "singlet"}], "run_times": ["search over shapes, conformers and spins, with the learned potential OrbMol-v2, 4 runs (4 to 17 atoms): 11 to 78 s each on 4 vCPUs (AMD EPYC).", "PBE0-D3(BJ) relaxations and vibrations, in the DFT code, 2 runs (16 to 17 atoms): 329 to 371 s each on 8 vCPUs (AMD EPYC).", "single points in four functionals, with PBE0's charges and bond orders, in the DFT code, 3 runs (16 to 21 atoms): 122 to 179 s each on 8 vCPUs (AMD EPYC).", "PBE0-D3(BJ) relaxations and vibrations, in the DFT code, 2 runs (4 to 5 atoms): 7 s each on 4 vCPUs (AMD EPYC).", "single points in four functionals, with PBE0's charges and bond orders, in the DFT code, 2 runs (4 to 5 atoms): 14 to 15 s each on 4 vCPUs (AMD EPYC).", "PBE0 single points without and with spin–orbit coupling, in the DFT code, 4 runs (4 to 17 atoms): 3 to 19 s each on 4 vCPUs (AMD EPYC).", "CCSD(T) in a triple-zeta basis, and MP2 in a quadruple-zeta one, in the DFT code, 2 runs (16 to 17 atoms): 122 to 149 s each on 16 vCPUs (AMD EPYC).", "CCSD(T) in a triple-zeta basis, and MP2 in a quadruple-zeta one, in the DFT code, 2 runs (4 to 5 atoms): 3 to 5 s each on 4 vCPUs (AMD EPYC).", "search for the saddle point, with the learned potential OrbMol-v2 (21 atoms): 455 s on 4 vCPUs (AMD EPYC).", "PBE0-D3(BJ) saddle search and vibrations, in the DFT code (21 atoms): 387 s on 8 vCPUs (AMD EPYC).", "PBE0 single points without and with spin–orbit coupling, in the DFT code (21 atoms): 15 s on 8 vCPUs (AMD EPYC).", "CCSD(T) in a triple-zeta basis, and MP2 in a quadruple-zeta one, in the DFT code (21 atoms): 330 s on 32 vCPUs (AMD EPYC)."]}